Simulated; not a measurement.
{"formula": "Ca3In2NpN6", "space_group": "C2/m", "property": "relaxed structure and formation energy", "method": {"name": "r²SCAN", "program": "dft", "known_error": "On compounds of Pa to Cm in our tests, with or without rVV10, it missed over 50 measured formation enthalpies by 0.07 to 0.08 eV per atom and 147 volumes by 2.2% on average."}, "notes": ["A learned potential took the relaxation's first steps, and DFT finished it. No distortion of lower symmetry was looked for, except any that an order of spins or orbitals brings, so the crystal may be unstable against one.", "The values with spin–orbit coupling rest on a further run, with no atom moved and the spins started along c. All the others leave it out. With Pa to Cm we haven't tested the coupling's effect on the formation energy against measurement, and it can differ much between functionals and between programs.", "The hull is built from a list of measured and predicted phases of these elements, in the same method. Most of those were relaxed by a learned potential and then loosely by DFT, which in a few left the potential's cell as it was.", "In our tests the cohesive energies of Th to Cm missed by up to 1 eV per atom.", "A label such as Ca1 counts that element's sites, in the structure's order.", "The formation energy is relative to fcc Ca, tetragonal In, α-Np and N₂ molecules.", "Our list of phases has no other structure of this formula, so none was compared.", "A partly filled 5f shell has several states in r²SCAN, and a calculation can end in one that is up to 0.1 eV per atom above the lowest, with another gap and another ranking of the magnetic orders.", "The moments on neptunium are the spins alone, without the orbital moment, which opposes the spin and is usually as large or larger. The real moments on neptunium, and their order, may be quite different, or they may vanish.", "Neptunium has no stable isotope, so this crystal is radioactive.", "With spin–orbit coupling a gap in r²SCAN is usually too narrow, so it needn't be nearer the real one than the gap without.", "r²SCAN can choose the wrong magnetic order, or give one to a crystal that really has none."], "caution": "Some of these results are doubtful; see the notes after them.", "structure": {"cell": {"a": 5.767, "b": 10.073, "c": 5.953, "beta": 108.37}, "sites": [["Ca", "2a", 0, 0, 0], ["Ca", "4g", 0, 0.3287, 0], ["In", "4h", 0, 0.1673, 0.5], ["Np", "2d", 0, 0.5, 0.5], ["N", "4i", 0.2658, 0, 0.7237], ["N", "8j", 0.2346, 0.3427, 0.7273]], "relaxed_in": "r²SCAN", "before_relaxation": {"source": "a calculated one from the Alexandria database", "space_group": "C2/m", "cell": {"a": 5.813, "b": 10.135, "c": 6, "beta": 108.46}, "sites": [["Ca", "2a", 0, 0, 0], ["Ca", "4g", 0, 0.3292, 0], ["In", "4h", 0, 0.1671, 0.5], ["Np", "2d", 0, 0.5, 0.5], ["N", "4i", 0.2675, 0, 0.7243], ["N", "8j", 0.2334, 0.3438, 0.7286]]}}, "values": {"formation_energy_eV_per_atom": -0.955, "energy_above_hull_meV_per_atom": 24, "cohesive_energy_eV_per_atom": 4.63, "band_gap_eV": 1.89, "gap_is_direct": false, "least_direct_gap_eV": 1.93, "density_g_per_cm3": 6.79, "volume_Å3_per_atom": 13.68, "magnetic_order": "antiferromagnetic", "kind_of_order_is_decided_in_this_method": false, "net_moment_μB_per_formula_unit": 0.0, "formation_energy_with_spin_orbit_eV_per_atom": -0.975, "band_gap_with_spin_orbit_eV": 1.7, "dimensions_of_bonding": 3, "is_polar": false, "nearest_neighbours_Å": {"Np–N": 2.17, "In–N": 2.34, "Ca–N": 2.42}, "neighbours": {"Ca1": "6 N (4 at 2.43 and 2 at 2.58 Å) [CaN₆ octahedron, angles 81 to 99°]", "Ca2": "6 N (2 at 2.42, 2 at 2.47 and 2 at 2.53 Å) [CaN₆ octahedron, angles 79 to 97°]", "In": "6 N (2 at 2.34, 2 at 2.37 and 2 at 2.38 Å), 3 In (2 at 3.33 and 1 at 3.37 Å) and 3 Np (2 at 3.34 and 1 at 3.35 Å) [InN₆ octahedron, angles 83 to 94°]", "Np": "6 N (2 at 2.17 and 4 at 2.24 Å) and 6 In (4 at 3.34 and 2 at 3.35 Å) [NpN₆ octahedron]", "N1": "1 Np at 2.17 Å, 2 In at 2.38 Å and 3 Ca (2 at 2.47 and 1 at 2.58 Å)", "N2": "1 Np at 2.24 Å, 2 In at 2.34 and 2.37 Å and 3 Ca (1 at 2.42, 1 at 2.43 and 1 at 2.53 Å)"}, "shortest_distances_of_other_pairs_Å": {"Ca–Ca": 3.29, "Ca–In": 3.39, "Ca–Np": 3.43}, "lowest_mixture_of_other_formulas": [{"formula": "Ca3NpN4", "space_group": "P2/c", "share_of_atoms": 0.667, "formation_energy_eV_per_atom": -1.419, "structure_is_from": "Alexandria"}, {"formula": "InN", "space_group": "P6_3mc", "share_of_atoms": 0.333, "formation_energy_eV_per_atom": -0.1, "structure_is_from": "the Materials Project"}], "energy_above_that_mixture_meV_per_atom": 24}, "notes_on_the_results": {"notes": ["Through its 6 N, each Ca shares edges with 6 Ca, 4 In and 2 Np, and corners with 4 In and 2 Np. Through its 6 N, In shares edges with 6 Ca, 3 In and 3 Np, and corners with 6 Ca. Through its 6 N, Np shares edges with 6 Ca and 6 In, and corners with 6 Ca.", "The magnetic order is undecided, since the lowest states are too close to rank with confidence.", "The gap depends on the order: in r²SCAN and on the same k-points, another state, with a net moment of 1.0 μB per formula unit, has a gap that is 0.10 eV narrower.", "Its gap is called direct or indirect in the zone of the magnetic cell, which is twice as large as the crystal's primitive cell and folds its bands. r²SCAN puts the filled 5f levels of neptunium too high and the empty ones too low, so the real gap may be much wider than r²SCAN's."]}, "run_times": {"relaxation_and_ground_state": ["The learned potential PET-OMat, first guess at the structure, which DFT may not use (12 atoms): 13 s on 4 vCPUs (AMD EPYC).", "r²SCAN single point, 9 runs: from 8 s (12 atoms, 36 k-points, light settings) to 41 s (12 atoms, 4×4×4 k-mesh, spin-polarised) on 4 vCPUs (Intel Xeon), summing to 3.7 min.", "r²SCAN single point, 10 runs (spin-polarised): from 11 s (24 atoms, 24 k-points, light settings) to 1.8 min (24 atoms, 144 k-points) on 16 vCPUs (Intel Xeon), summing to 5.2 min.", "r²SCAN relaxation (12 atoms, 4×4×4 k-mesh, spin-polarised, 9 steps): 61 s on 16 vCPUs (Intel Xeon).", "r²SCAN single point with band energies, 4 runs (24 atoms, spin-polarised): from 44 s (24 k-points, bands at 12 k-points) to 6.0 min (144 k-points, bands at 45 k-points) on 16 vCPUs (Intel Xeon), summing to 14 min.", "r²SCAN+SOC single point with band energies, 2 runs (24 atoms, 24 k-points): 2.1 min (bands at 12 k-points) and 19 min (with a search for the band edges over many further k-points) on 16 vCPUs (Intel Xeon).", "Together these used 11 vCPU-hours."]}}